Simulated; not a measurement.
{"formula": "Tl3TmBi2Se6", "space_group": "C2/m", "property": "electric field gradients and quadrupole couplings", "method": {"name": "r²SCAN+rVV10", "program": "our DFT code", "known_error": "In our tests on 74 crystals, 83 quadrupole couplings of various elements lay typically 10% from the measured ones, and within 25% four times in five, though small ones can be far off."}, "notes": ["The gradients are for atoms at rest. Vzz is the tensor's principal value of largest size. A coupling is the size of eQVzz/h, for the isotope's tabulated quadrupole moment Q (Stone, IAEA, INDC(NDS)-0833, 2021, and for Bi arXiv:2503.19488). A site's number counts its element's sites in the structure's order. The gradients are calculated with harder PAW data than usual, which can change the gradients at elements other than Bi by about a tenth.", "Spin–orbit coupling is left out, which can move the gradients at and beside Tl and Bi. In our tests it moved some heavy elements' by next to nothing, and Bi's in Bi₂Se₃ by over half.", "Any hyperfine field from the 4f moments of Tm is left out.", "The remaining notes are on the crystal's structure and ground state.", "Tm is calculated as trivalent, with its 4f electrons held in the core, so their moment and levels are left out. Its PAW file is pslibrary's, regenerated with an added f projector that was set by agreement with VASP.", "Tm's empty 4f level may really lie below the conduction band, and narrow the gap.", "Without spin–orbit coupling, the gap in r²SCAN+rVV10 of a compound of Pb, Bi or Po can be far wider than the real one, as it is in PbTe and Bi₂Te₃.", "With spin–orbit coupling a gap in r²SCAN+rVV10 is usually too narrow, so it needn't be nearer the real one than the gap without.", "The ground state's values with spin–orbit coupling are our DFT code's without it, plus the changes that VASP finds in r²SCAN, since our DFT code can't add it with our PAW files that hold 4f electrons in the core."], "caution": "The crystal's structure or ground state is in some doubt; see the notes after the results.", "values": {"sites": {"Tl1": {"Vzz_1e21_V_per_m2": -6.58, "asymmetry": 0.66}, "Tl2": {"Vzz_1e21_V_per_m2": -6.08, "asymmetry": 0.25}, "Tm": {"Vzz_1e21_V_per_m2": null}, "Bi": {"Vzz_1e21_V_per_m2": -3.02, "asymmetry": 0.08, "Vzz_axis": "at 55° to its shortest bond (to Se)", "isotope": "209Bi", "quadrupole_coupling_size_MHz": 30.8, "highest_NQR_line_MHz": 5.13}, "Se1": {"Vzz_1e21_V_per_m2": -13.7, "asymmetry": 0.04}, "Se2": {"Vzz_1e21_V_per_m2": -13.6, "asymmetry": 0.03}}}, "structure": {"cell": {"a": 7.268, "b": 12.589, "c": 7.971, "beta": 107.68}, "sites": [["Tl", "2a", 0, 0, 0], ["Tl", "4g", 0, 0.3315, 0], ["Tm", "2d", 0, 0.5, 0.5], ["Bi", "4h", 0, 0.1664, 0.5], ["Se", "4i", 0.2487, 0, 0.7125], ["Se", "8j", 0.2315, 0.3388, 0.7115]], "relaxed_in": "r²SCAN+rVV10", "starting_structure": "a calculated one from the Alexandria database"}, "ground_state": {"method": "r²SCAN+rVV10", "program": "our DFT code", "energy_above_hull_meV_per_atom": 2, "magnetic_order_without_4f_moments": "none"}, "notes_on_the_results": {"notes": ["In 10²¹ V/m², Vzz comes out as +1.89 (asymmetry 0.15) at Tm. That isn't given as a value, since the 4f electrons are frozen as a round shell, which leaves out their own gradient.", "By Löwdin's projections, Bi's p orbital along the axis of Vzz holds 0.76 electrons, and the two across it 0.75 each on average. These counts move charge from anions to cations, so they compare only between sites with like neighbours, and to about 0.03 electron. In our tests an imbalance of under 0.2 electron followed the gradient poorly.", "The remaining notes are on the crystal's structure and ground state.", "The ground state's band edges weren't searched for again with spin–orbit coupling, so its gap with that may be too wide."]}, "run_times": {"this_property": ["Our DFT code, r²SCAN+rVV10 single point with electric field gradients (12 atoms, 5×5×5 k-mesh, 800 eV cutoff): 52 s on 16 vCPUs (Intel Xeon).", "Our DFT code, r²SCAN+rVV10 single point (12 atoms, 5×5×5 k-mesh): 10 s on 16 vCPUs (AMD EPYC).", "Together these used 17 vCPU-minutes."]}}